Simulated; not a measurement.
{"formula": "Sc6As2TeSe3", "space_group": "C2/m", "property": "relaxed structure and formation energy", "method": {"name": "r²SCAN", "program": "dft", "known_error": "On compounds other than oxides and halides in our tests, it missed measured formation enthalpies by 0.06 eV per atom and volumes by 1.6% on average. Its competing phases and elements may have used any of our builds. Put on one zero, their energies agreed within 0.13 meV per atom in nine of ten, but about one magnetic run in fifty ended in another state."}, "notes": ["A learned potential took the relaxation's first steps, and DFT finished it. No distortion of lower symmetry was looked for, except any that an order of spins or orbitals brings, so the crystal may be unstable against one.", "The values with spin–orbit coupling rest on a further run, with no atom moved. All the others leave it out.", "The hull is built from a list of measured and predicted phases of these elements, in the same method. Most of those were relaxed by a learned potential and then loosely by DFT, which in a few left the potential's cell as it was.", "In our tests the cohesive energies of 22 transition metals missed by 0.4 eV per atom on average, and a compound carries its elements' errors in proportion.", "The states at the Fermi level are averaged over about 0.1 eV.", "A label such as Sc1 counts that element's sites, in the structure's order.", "Our list of phases has no other structure of this formula, so none was compared."], "structure": {"cell": {"a": 17.082, "b": 3.916, "c": 7.863, "beta": 103.08}, "sites": [["Sc", "4i", 0.1716, 0, 0.5759], ["Sc", "4i", 0.1758, 0, 0.1075], ["Sc", "4i", 0.4928, 0, 0.7232], ["As", "4i", 0.3326, 0, 0.664], ["Te", "2a", 0, 0, 0], ["Se", "2c", 0, 0, 0.5], ["Se", "4i", 0.3374, 0, 0.1645]], "relaxed_in": "r²SCAN", "before_relaxation": {"source": "a calculated one from the Alexandria database", "space_group": "C2/m", "cell": {"a": 17.143, "b": 3.92, "c": 7.881, "beta": 103.09}, "sites": [["Sc", "4i", 0.171, 0, 0.5769], ["Sc", "4i", 0.1764, 0, 0.1059], ["Sc", "4i", 0.4924, 0, 0.723], ["As", "4i", 0.3322, 0, 0.6643], ["Te", "2a", 0, 0, 0], ["Se", "2c", 0, 0, 0.5], ["Se", "4i", 0.3382, 0, 0.1646]]}}, "values": {"formation_energy_eV_per_atom": -1.68, "energy_above_hull_meV_per_atom": 37, "cohesive_energy_eV_per_atom": 4.99, "band_gap_eV": 0.0, "states_at_fermi_level_per_eV_per_atom": 0.42, "unenhanced_sommerfeld_coefficient_mJ_per_K2_per_mol_of_atoms": 0.99, "density_g_per_cm3": 5.08, "volume_Å3_per_atom": 21.35, "magnetic_order": "none", "formation_energy_with_spin_orbit_eV_per_atom": -1.678, "band_gap_with_spin_orbit_eV": 0.0, "states_at_fermi_level_with_spin_orbit_per_eV_per_atom": 0.42, "dimensions_of_bonding": 3, "is_polar": false, "nearest_neighbours_Å": {"Sc–Se": 2.65, "Sc–As": 2.67, "Sc–Te": 2.91}, "neighbours": {"Sc1": "3 As (1 at 2.68 and 2 at 2.71 Å), 3 Se at 2.86 Å and 7 Sc at 3.70 to 3.78 Å [ScAs₃Se₃ octahedron, angles 86 to 93°]", "Sc2": "2 As at 2.68 Å, 3 Se (1 at 2.69 and 2 at 2.87 Å), 1 Te at 2.93 Å and 3 Sc (1 at 3.70 and 2 at 3.73 Å) [ScAs₂Se₃Te octahedron, angles 83 to 96°]", "Sc3": "3 Se (2 at 2.65 and 1 at 2.83 Å), 1 As at 2.67 Å, 2 Te at 2.91 Å and 1 Sc at 3.57 Å [ScSe₃AsTe₂ octahedron, angles 84 to 95°]", "As": "6 Sc (1 at 2.67, 3 at 2.68 and 2 at 2.71 Å)", "Te": "6 Sc (4 at 2.91 and 2 at 2.93 Å)", "Se1": "6 Sc (4 at 2.65 and 2 at 2.86 Å)", "Se2": "6 Sc at 2.69 to 2.87 Å"}, "lowest_mixture_of_other_formulas": [{"formula": "ScSe", "space_group": "P6_3/mmc", "share_of_atoms": 0.333, "formation_energy_eV_per_atom": -1.836, "structure_is_by_analogy": true}, {"formula": "Sc2AsSe", "space_group": "P6_3/mmc", "share_of_atoms": 0.333, "formation_energy_eV_per_atom": -1.767, "structure_is_from": "Alexandria"}, {"formula": "Sc2AsTe", "space_group": "P6_3/mmc", "share_of_atoms": 0.333, "formation_energy_eV_per_atom": -1.547, "structure_is_by_analogy": true}], "energy_above_that_mixture_meV_per_atom": 37}, "notes_on_the_results": {"notes": ["Through its 3 As and 3 Se, Sc1 shares edges with 12 Sc, and corners with 6 Sc (Sc–As/Se–Sc 173 to 180°). Through its 2 As, 1 Te and 3 Se, Sc2 shares edges with 12 Sc, and corners with 6 Sc (Sc–As/Se/Te–Sc 172 to 180°). Through its 1 As, 2 Te and 3 Se, Sc3 shares edges with 12 Sc, and corners with 6 Sc (Sc–Se/As/Te–Sc 172 to 180°).", "The formation energy is relative to hcp Sc (ferromagnetic in r²SCAN, unlike the real metal; the moments lower that metal by about 40 meV per Sc atom), black As (not its usual form), trigonal Te and trigonal Se.", "The ScSe in the mixture lies 33 meV per atom below a measured form, which is in space group Fm-3m (COD 1537916).", "No lower state came from starting with parallel spins."]}, "run_times": {"relaxation_and_ground_state": ["The learned potential PET-MAD, first guess at the structure, which DFT may not use (12 atoms): 9 s on 4 vCPUs (Intel Xeon).", "r²SCAN single point, 2 runs (12 atoms): 15 s (36 k-points, spin-polarised) and 17 s (144 k-points, light settings) on 4 vCPUs (AMD EPYC).", "r²SCAN single point, 3 runs (12 atoms): from 10 s (144 k-points, spin-polarised, light settings) to 15 s (405 k-points) on 16 vCPUs (AMD EPYC), summing to 37 s.", "r²SCAN relaxation (12 atoms, 160 k-points, 5 steps): 15 s on 16 vCPUs (AMD EPYC).", "r²SCAN single point with band energies (12 atoms, 200 k-points, bands at 282 k-points): 17 s on 16 vCPUs (AMD EPYC).", "r²SCAN single point with density of states (12 atoms, 80 k-points, 640-point k-mesh for the density of states): 14 s on 16 vCPUs (AMD EPYC).", "r²SCAN+SOC single point with density of states (12 atoms, 80 k-points, 640-point k-mesh for the density of states): 45 s on 16 vCPUs (AMD EPYC).", "Together these used 37 vCPU-minutes."]}}